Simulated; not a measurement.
{"formula": "Mg2GeO4", "space_group": "Pnma", "property": "point defect", "of": {"defect": "O vacancy", "site": ["O", "8d", 0.1647, 0.521, 0.2661]}, "method": {"name": "HSE06 supercell at one k-point, with the atoms held where r²SCAN left them after a search in PBEsol, and corrected for its size", "program": "VASP 6.6.1, with our DFT code for the band gap and the permittivities, and pydefect 0.10.1 for the correction", "known_error": "Seven anion vacancies' levels were 0.5 eV from measured ones on average."}, "notes": ["The remaining notes are on the crystal's structure and ground state.", "A real form can lie above another if it is made at high pressure or temperature. DFT can also misrank two forms, as r²SCAN puts rutile above anatase, and hcp Co above bcc.", "The gap in r²SCAN is typically 20 to 30% too narrow, by our tests."], "caution": "Some of these results are doubtful; see the notes after them.", "values": {"host_band_gap_eV": 5.47, "stable_charges": [2, 0], "further_charges_may_be_stable": true, "transition_levels": [{"charges": "+2/0", "above_valence_band_eV": 2.54, "below_conduction_band_eV": 2.93}]}, "structure": {"cell": {"a": 10.292, "b": 6.023, "c": 4.913}, "sites": [["Mg", "4a", 0, 0, 0], ["Mg", "4c", 0.2243, 0.25, 0.4928], ["Ge", "4c", 0.4053, 0.25, 0.9356], ["O", "4c", 0.06, 0.25, 0.7292], ["O", "4c", 0.4082, 0.25, 0.2883], ["O", "8d", 0.1647, 0.521, 0.2661]], "relaxed_in": "r²SCAN", "starting_structure": "a calculated one from the Materials Project"}, "ground_state": {"method": "r²SCAN", "program": "our DFT code", "energy_above_hull_meV_per_atom": 18, "magnetic_order": "none"}, "notes_on_the_results": {"notes": ["Charges from +2 to 0 were calculated, in a supercell of 112 atoms whose images lie 11.5 Å apart. There, at one mean-value k-point, away from Γ, VASP relaxed eight defect structures with PBEsol, and then, with r²SCAN, the best at each charge that the defect held. A relaxation stops, often at its first step in the second functional, once it is predicted to gain under 4 meV more in the first or 8 meV in the second, and that gain is counted. One that runs out of steps may have up to 50 meV left. The size correction (after Kumagai and Oba) uses a static permittivity of 7.4 to 7.7 by axis. Of three sites it is on the one that is lowest at a charge of +2, by 0.40 and 2.11 eV in PBEsol. Its other charges were started only there, and on another site its levels may differ.", "VASP then ran HSE06 on three of the defect's structures and on the perfect cell, with the atoms held. Those are the states that were stable in r²SCAN or might become so, and the hybrid hasn't tested any other charge. The valence-band top is the perfect cell's highest level, moved by r²SCAN's step from its k-point to the true top, and the gap of 5.5 eV is HSE06's by our DFT code.", "As the Fermi level rises through the gap, the defect's charge goes from +2 to 0. (+2/0) lies 2.54 eV above the valence-band top and 2.93 eV below the conduction-band bottom. It takes more than one electron at once (negative U), and there the charge +1 lies 0.15 eV higher. No negative state was found to be stable in the gap.", "Counting from the valence-band top, the study from r²SCAN's energies, in the same gap, has (+2/0) at 2.50 eV.", "At a charge of +2, its nearest Ge (at first 1.76 Å away) moves about 0.8 Å outwards, and its 2 nearest Mg (at first 2.07 to 2.14 Å away) move about 0.3 Å outwards. At a charge of 0, its nearest Ge (at first 1.76 Å away) moves about 0.35 Å inwards, and its 2 nearest Mg (at first 2.07 to 2.14 Å away) move about 0.2 Å outwards.", "No run was made at a negative charge, since the search stops where PBEsol shows no level of the defect's own for more electrons, so such a state isn't ruled out.", "HSE06 often makes so wide a gap too narrow, by a few tenths of an eV or, in the widest, by over 2 eV, so levels may lie further from one edge or both than is given, and one just inside the true gap may be missed.", "The remaining notes are on the crystal's structure and ground state.", "The crystal lies 18 meV per atom above another structure of this formula, a measured one (COD 9010486) in space group Fd-3m."]}, "run_times": {"this_property": ["Our DFT code, r²SCAN single point (28 atoms, 36 k-points): 12 s on 4 vCPUs (AMD EPYC).", "Our DFT code, HSE06 single point (28 atoms, 16 k-points): 42 s on 16 vCPUs (AMD EPYC).", "Our DFT code, r²SCAN single point with band energies (28 atoms, 64 k-points, bands at 4 k-points): 22 s on 4 vCPUs (AMD EPYC).", "Our DFT code, r²SCAN DFPT Γ-point phonons, permittivity and Born charges with their ground state (28 atoms, 36 k-points, further k-points of its own for the field's response): 74 s on 16 vCPUs (AMD EPYC).", "pydefect, finite-size charge corrections, 10 runs: 1 to 3 s each on 4 vCPUs (AMD EPYC), summing to 16 s.", "Its runs, timed or not, include those on the perfect crystal, and the semilocal search for the defect's structures."]}}